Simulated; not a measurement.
{"formula": "RbTaOI4", "space_group": "C2", "property": "refractive index and optical absorption", "method": {"name": "r²SCAN+rVV10 by independent particles, moved to HSE06's gap, without excitons, local fields, phonons or spin–orbit coupling", "program": "dft", "known_error": "In our tests on 54 crystals with direct gaps over 1.2 eV, it missed the refractive index measured below the gap by 3% on average, while Abbe numbers were about a quarter too high, and absorption near the edge was often only half the measured."}, "notes": ["Local fields would lower the index and the absorption most for light polarised perpendicular to its layers. In our tests on four layered semiconductors, that index less the one within the layers was 0.2 to 0.6 too high, so a large birefringence may be half the real one, and a small one many times too small or of the wrong sign. If p, d or f levels of I form a band edge, spin–orbit coupling mixes them, which can brighten a weak or forbidden transition, though not one that parity forbids, and can shrink the spread between polarisations.", "The onsets share the error of HSE06's gap. We have no test on such crystals, and in our tests on other compounds of early transition metals HSE06 was usually wider than the measured gap, mostly an edge of absorption, by 0.4 to 1.0 eV.", "The remaining notes are on the crystal's structure and ground state.", "The gap of a halide in r²SCAN+rVV10 is typically 25 to 35% too narrow, by our tests."], "caution": "Some of these results are doubtful; see the notes after them.", "structure": {"cell": {"a": 14.554, "b": 3.985, "c": 8.453, "beta": 107.3}, "sites": [["Rb", "2a", 0, 0, 0], ["Ta", "2b", 0, 0.4523, 0.5], ["O", "2b", 0, 0.9953, 0.5], ["I", "4c", 0.1405, 0.5023, 0.3414], ["I", "4c", 0.1455, 0.5005, 0.8007]], "relaxed_in": "r²SCAN+rVV10", "starting_structure": "a calculated one from the Alexandria database"}, "values": {"refractive_index_at_long_wavelengths": 2.34, "electronic_permittivity": 5.49, "refractive_index_at_589_nm": 2.76, "refractive_index_at_589_nm_by_polarisation": {"along b": 2.32, "nearly perpendicular to the ab plane": 2.75, "at 3° from a": 3.16}, "birefringence_at_long_wavelengths": 0.337, "birefringence_at_589_nm": 0.845, "abbe_number": null, "onset_of_direct_absorption_at_1_per_μm_eV": 2.19, "onset_above_band_gap_eV": 0.43, "onset_of_direct_absorption_at_10_per_μm_eV": 2.41, "direct_absorption_at_589_nm_per_μm": 0.62, "efficiency_of_an_ideal_solar_cell_0.5_μm_thick_by_direct_absorption_percent": 17.1}, "ground_state": {"method": "r²SCAN+rVV10", "program": "dft", "energy_above_hull_meV_per_atom": 25, "magnetic_order": "none"}, "notes_on_the_results": {"notes": ["Every transition is moved up by 0.57 eV, which makes the least direct gap 1.79 eV, as in HSE06. The band gap in HSE06 is 1.76 eV, and without phonons nothing is absorbed between the two.", "The transition across r²SCAN+rVV10's least direct gap, at Γ, is weak: its Kane energy 2|p|²/m is 0.01 eV, as a mean over polarisations. The first transition at that point whose mean Kane energy is 1 eV or more lies 2.60 eV higher.", "Direct absorption that is under 1 per μm, but can still matter in a thick piece, begins at the least direct gap of 1.79 eV.", "Some polarisation reaches 1 per μm at 2.09 eV, and at 2.48 eV all of them do, a spread of 0.39 eV. The first polarisation lies along a and the last along b, 90° apart.", "Up to 9 eV, the mean ε₂, smoothed by 0.1 eV, has peaks of 6.4 at 3.0 eV, 3.9 at 5.3 eV, 4.3 at 6.4 eV and 5.6 at 7.9 eV.", "Light of 589 nm lies above the direct gap, so the index there is the real part of a complex one, which we haven't tested and which can change fast with the wavelength. The mean index rises by 0.3570 from 656 to 486 nm, for an Abbe number of 5.0, which doesn't count, since the crystal absorbs at or near those wavelengths.", "Sunlight (AM1.5G) offers 20.7 mA/cm² above the band gap of 1.76 eV, of which a film 500 nm thick on a mirror, with no reflection at its front, absorbs 12.8. With only the radiative loss of a perfect absorber with that gap, a film's efficiency would be 17.1%.", "Spin–orbit coupling, which is left out, narrows the least direct gap by 0.14 eV, and may move the onsets by as much."]}, "run_times": {"this_property": ["HSE06 single point with band energies (7 atoms, 80 k-points, bands at 5 k-points): 36 s on 16 vCPUs (Intel Xeon).", "r²SCAN+rVV10 single point with independent-particle optics (7 atoms, 80 k-points, 94 bands, k·p interpolation between the k-points): 70 s on 4 vCPUs (Intel Xeon).", "r²SCAN+rVV10 single point with independent-particle optics (7 atoms, 80 k-points, 1 k-point for the optics, 18 empty bands): 55 s on 4 vCPUs (Intel Xeon).", "Together these used 18 vCPU-minutes."]}}